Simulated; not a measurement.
{"formula": "Sr2CaPdPt8", "space_group": "R-3m", "property": "Bader charges", "method": {"name": "r²SCAN, with Bader's analysis of the density", "program": "our DFT code", "known_error": "In our tests on over 100 crystals, our DFT code's and VASP's mean charges of an element differed by 0.01 e in the median, and by about 0.3 e at most, in perchlorates, where our DFT code's match a calculation with all the electrons."}, "notes": ["Sites are numbered by element in the order of the structure's list, and are given only where an element's atoms differ by 0.05 e or more.", "A Bader charge is not an oxidation state: in a salt it's usually smaller, and in an alloy it also counts how the atoms share the space.", "Our own script averages the atoms' charges, and gives any maximum of the density on a bond between two like atoms of a non-metal or metalloid to those atoms.", "Electrons between the atoms, as in an electride, count as an atom's unless the density has a maximum there.", "The values leave out spin–orbit coupling."], "structure": {"cell": {"a": 5.437, "c": 26.782}, "sites": [["Sr", "6c", 0, 0, 0.1403], ["Ca", "3a", 0, 0, 0], ["Pd", "3b", 0, 0, 0.5], ["Pt", "6c", 0, 0, 0.3325], ["Pt", "18h", 0.1658, 0.8342, 0.2515]], "relaxed_in": "r²SCAN", "starting_structure": "a calculated one from the Open Quantum Materials Database"}, "values": {"mean_charges_e": {"Sr": 1.38, "Ca": 1.5, "Pd": -0.38, "Pt": -0.48}, "charges_of_unlike_sites_e": {"Pt1": -0.34, "Pt2": -0.53}, "mean_basin_volumes_Å3": {"Sr": 16.7, "Ca": 13.5, "Pd": 19.0, "Pt": 20.3}}, "ground_state": {"method": "r²SCAN", "program": "our DFT code", "energy_above_hull_meV_per_atom": 71, "magnetic_order": "none"}, "run_times": {"this_property": ["Our DFT code, r²SCAN single point with Bader charges (12 atoms, 500 k-points): 58 s on 4 vCPUs (Intel Xeon)."]}}